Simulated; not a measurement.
{"formula": "Ta3O6N", "space_group": "Cm", "property": "surface energy and band edges", "of": {"face": "(0 1 0)", "termination": "Ta3O6N, with Ta3O6N at 1.93 Å beneath it as cut"}, "method": {"name": "r²SCAN on a slab, with HSE06 for the band edges that are marked so", "program": "dft", "known_error": "In our tests on ten faces, ionisation energies were on average 0.4 eV off in HSE06 and 0.8 in r²SCAN, and up to 1.1 and 1.7 too low (MgO), and seven faces' affinities 0.3 and 0.4 eV off on average, and up to 0.9 and 1.2; the surface energy is untested."}, "notes": ["The band edges are the crystal's own, and leave out the face's states in the gap.", "The cut breaks 6.5 Ta–O (1.93 to 2.00 Å) and 1.9 Ta–N (2.03 to 2.05 Å) bonds per nm², for the two new faces together.", "The slab is bare and stoichiometric. A learned potential (PET-OMat) chose its cut and starting positions, from which r²SCAN relaxed it, with its middle held. A reconstruction may have been missed.", "The values leave out spin–orbit coupling.", "The remaining notes are on the crystal's structure and ground state.", "The gap in r²SCAN is typically 20 to 30% too narrow, by our tests."], "caution": "Some of these results are doubtful; see the notes after them.", "structure": {"cell": {"a": 20.724, "b": 3.855, "c": 11.924, "beta": 120}, "sites": [["Ta", "2a", 0, 0, 0], ["Ta", "2a", 0.0238, 0, 0.7457], ["Ta", "2a", 0.1027, 0, 0.3717], ["Ta", "2a", 0.2098, 0, 0.7411], ["Ta", "2a", 0.6284, 0, 0.0036], ["Ta", "2a", 0.7354, 0, 0.3705], ["Ta", "2a", 0.8113, 0, 0.0002], ["Ta", "2a", 0.8391, 0, 0.7391], ["Ta", "2a", 0.9199, 0, 0.373], ["O", "2a", 0.0184, 0, 0.3846], ["O", "2a", 0.0474, 0, 0.1844], ["O", "2a", 0.1269, 0, 0.7587], ["O", "2a", 0.1661, 0, 0.5629], ["O", "2a", 0.2104, 0, 0.37], ["O", "2a", 0.2946, 0, 0.9596], ["O", "2a", 0.3216, 0, 0.7477], ["O", "2a", 0.4187, 0, 0.3721], ["O", "2a", 0.5175, 0, 0.0019], ["O", "2a", 0.5477, 0, 0.7915], ["O", "2a", 0.6287, 0, 0.3742], ["O", "2a", 0.6715, 0, 0.1816], ["O", "2a", 0.7153, 0, 0.9959], ["O", "2a", 0.7904, 0, 0.559], ["O", "2a", 0.8199, 0, 0.3586], ["O", "2a", 0.8718, 0, 0.1776], ["O", "2a", 0.8957, 0, 0.9591], ["O", "2a", 0.9689, 0, 0.5671], ["N", "2a", 0.0923, 0, 0.969], ["N", "2a", 0.7481, 0, 0.7832], ["N", "2a", 0.9438, 0, 0.7915]], "relaxed_in": "r²SCAN", "starting_structure": "a calculated one from the Materials Project", "slab": {"atoms": 270, "thickness_A": 17.3, "surface_cell": {"a": 11.92, "b": 18.01, "gamma": 85.0}}}, "values": {"surface_energy_J_per_m2": 1.09, "ionisation_energy_eV": 7.01, "electron_affinity_eV": 4.51, "ionisation_energy_hse06_eV": 7.6, "electron_affinity_hse06_eV": 4.24, "gap_at_face_eV": 1.84, "filled_surface_states_above_valence_top_eV": 0.67, "tensile_surface_stress_averaged_over_directions_N_per_m": 2.7, "outer_atoms_move_out_from_slab_middle_A": {"Ta": {"least": -0.13, "greatest": -0.02}, "O": {"least": -0.12, "greatest": 0.45}, "N": {"least": -0.04, "greatest": 0.41}}}, "ground_state": {"method": "r²SCAN", "program": "dft", "energy_above_hull_meV_per_atom": 9, "magnetic_order": "none"}, "notes_on_the_results": {"notes": ["The surface stress isn't converged with thickness: a thinner slab gives 3.2 N/m."]}, "run_times": {"this_property": ["The learned potential PET-OMat, first guess at the structure, which DFT may not use (30 atoms): 15 s on 4 vCPUs (AMD EPYC).", "The learned potential PET-OMat, screening and relaxations of candidate slabs, 8 runs: from 7 s (at most 128 atoms) to 13 min (at most 128 atoms, 12 faces) on 16 vCPUs, summing to 34 min.", "r²SCAN single point, 15 runs: from 35 s (60 atoms, 12 k-points, cell with vacuum) to 14 min (150 atoms, 30 k-points, cell with vacuum) on 16 vCPUs (Intel Xeon), summing to 69 min.", "r²SCAN single point (30 atoms, 36 k-points): 64 s on 4 vCPUs (Intel Xeon).", "r²SCAN single point (240 atoms, 30 k-points, cell with vacuum): 28 min on 32 vCPUs (Intel Xeon).", "r²SCAN single point, 3 runs (30 atoms): from 28 s (36 k-points) to 99 s (28 k-points) on 4 vCPUs, summing to 2.8 min.", "r²SCAN single point, 2 runs: 2.0 min (180 atoms, 4 k-points, cell with vacuum) and 2.4 min (30 atoms, 525 k-points) on 16 vCPUs.", "r²SCAN relaxation in a fixed cell (180 atoms, 2 k-points, cell with vacuum, 7 steps): 2.0 min on 16 vCPUs (AMD EPYC).", "r²SCAN relaxation in a fixed cell (270 atoms, 2 k-points, cell with vacuum, 9 steps): 3.0 min on 16 vCPUs (Intel Xeon).", "r²SCAN single point with band energies (270 atoms, 4 k-points, bands at 10 k-points, cell with vacuum): 9.0 min on 16 vCPUs (Intel Xeon).", "r²SCAN single point with band energies, 2 runs (30 atoms, 24 k-points, bands at 1 k-point): 33 to 40 s each on 4 vCPUs (Intel Xeon).", "HSE06 single point (30 atoms, 24 k-points): 46 s on 16 vCPUs (AMD EPYC).", "HSE06 single point (180 atoms, 2 k-points, cell with vacuum): 7.4 min on 16 vCPUs (Intel Xeon).", "Together these used 50 vCPU-hours.", "These runs were for 6 cuts of its faces together."]}}